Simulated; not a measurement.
{"formula": "LiSiBO4", "space_group": "I-4", "property": "Seebeck coefficient against doping and temperature", "of": {"carriers": "holes"}, "method": {"name": "Boltzmann equation at a constant relaxation time, on HSE06's bands with spin–orbit coupling, as our own script fitted them to its levels and r²SCAN's", "program": "The DFT code and BoltzTraP2 26.3.1", "known_error": "In our only tests with gaps over 1 eV in r²SCAN, on three oxides and TiCoSb, whose gaps reach 2.2 eV, it fell short of all 14 measured coefficients, typically by a third."}, "notes": ["BoltzTraP2 interpolated the bands from 190 k-points that symmetry leaves distinct, and misses further points near the edges by about 1 meV.", "Each mass is that of one parabolic band with as many holes and the same conductivity or Seebeck coefficient.", "The values without an axis are for grains of all orientations side by side.", "While one sign of carrier conducts, the coefficient depends on how the relaxation time changes with energy, and not on its length. The second set of values has scattering in proportion to the density of states, which in doped crystals missed measurements by more, nearly always falling short, and sometimes had the wrong sign.", "Doping only moves the Fermi level in the static crystal's bands, which is crude at 10²¹ per cm³. Phonon drag and polarons are left out, and whether the crystal can be so doped or so heated isn't calculated.", "The remaining notes are on the crystal's structure and ground state.", "The gap in r²SCAN is typically 20 to 30% too narrow, by our tests."], "caution": "Some of these results are doubtful; see the notes after them.", "values": {"net_doping_per_cm3": [1e+18, 1e+19, 1e+20, 1e+21], "seebeck_coefficient_microvolt_per_K": {"300 K": [748, 550, 354, 177], "600 K": [849, 651, 453, 259], "900 K": [887, 689, 491, 293]}, "seebeck_coefficient_with_scattering_by_density_of_states_microvolt_per_K": {"300 K": [669, 470, 275, 96], "600 K": [776, 578, 380, 190], "900 K": [839, 640, 442, 248]}, "seebeck_coefficient_by_axis_microvolt_per_K": {"a": {"300 K": [754, 556, 360, 183], "600 K": [853, 655, 457, 263], "900 K": [890, 692, 493, 296]}, "c": {"300 K": [735, 537, 341, 163], "600 K": [838, 640, 442, 249], "900 K": [880, 682, 484, 287]}}, "conductivity_over_relaxation_time_1e18_per_ohm_m_s": {"300 K": [0.01, 0.1, 1.0, 9.2], "600 K": [0.0069, 0.069, 0.68, 6.5], "900 K": [0.0051, 0.051, 0.51, 4.9]}, "conductivity_over_relaxation_time_by_axis_1e18_per_ohm_m_s": {"a": {"300 K": [0.01, 0.1, 1.0, 9.5], "600 K": [0.0073, 0.073, 0.72, 6.9], "900 K": [0.0055, 0.055, 0.55, 5.3]}, "c": {"300 K": [0.01, 0.1, 1.0, 8.6], "600 K": [0.0061, 0.061, 0.6, 5.6], "900 K": [0.0043, 0.043, 0.43, 4.1]}}, "fermi_level_below_the_valence_band_top_eV": {"300 K": [-0.16, -0.1, -0.04, 0.03], "600 K": [-0.39, -0.27, -0.15, -0.03], "900 K": [-0.65, -0.47, -0.29, -0.11]}, "conductivity_mass_in_electron_masses": {"300 K": [2.7, 2.7, 2.8, 3.1], "600 K": [4.1, 4.1, 4.1, 4.4], "900 K": [5.5, 5.5, 5.5, 5.7]}, "seebeck_mass_in_electron_masses": {"300 K": [7.2, 7.2, 7.2, 7.8], "600 K": [7.8, 7.8, 7.8, 7.9], "900 K": [7.0, 7.0, 7.0, 6.9]}, "highest_power_factor_over_relaxation_time_1e10_W_per_m_K2_s": {"300 K": 29, "600 K": 43, "900 K": 42}, "doping_at_that_power_factor_per_cm3": {"300 K": 1e+21, "600 K": 1e+21, "900 K": 1e+21}, "seebeck_coefficient_at_that_power_factor_microvolt_per_K": {"300 K": 177, "600 K": 259, "900 K": 293}, "gap_of_these_bands_eV": 8.58}, "structure": {"cell": {"a": 4.391, "c": 6.829}, "sites": [["Li", "2a", 0, 0, 0], ["Si", "2b", 0, 0, 0.5], ["B", "2c", 0, 0.5, 0.25], ["O", "8g", 0.1552, 0.2719, 0.3719]], "relaxed_in": "r²SCAN", "starting_structure": "a calculated one from the Materials Project"}, "ground_state": {"method": "r²SCAN", "program": "dft", "energy_above_hull_meV_per_atom": 0, "magnetic_order": "none"}, "notes_on_the_results": {"notes": ["The bands are r²SCAN's, corrected by a fit to HSE06's own levels at 62 k-points. Near the edges the fit misses a point that is left out of it by about 1 meV, on average.", "The bands have a gap of 8.58 eV, against a gap of 7.40 eV in r²SCAN with spin–orbit coupling.", "Within 0.3 eV of their top, the valence bands have maxima at the zone-boundary point k = (0.5, 0, 0.5) (4 valleys) and at the zone-boundary point k = (0, 0, 1) (one valley, shared by 3 bands of one spin, 0.10 eV lower). Here k is in the reciprocal axes of the conventional cell. Valleys with a barrier of under 15 meV between them count as one. Where the coupling parts the spins, a valley that is named for a point may lie beside it.", "The highest power factor is sought among the dopings of 10¹⁷ to 10²¹ per cm³ that give the coefficient the carriers' own sign, and leave the Fermi level within 0.5 eV of the gap. At 300, 600 and 900 K it is still rising at one of those limits."]}, "run_times": {"this_property": ["r²SCAN+SOC single point with band energies, 2 runs (7 atoms, 128 k-points): 7 s (bands at 87 k-points) and 9 s (bands at 128 k-points) on 16 vCPUs (AMD EPYC).", "r²SCAN+SOC single point with band energies, 2 runs (7 atoms, 128 k-points): 8 s (bands at 15 k-points) and 10 s (bands at 14 k-points) on 4 vCPUs.", "Gaussian-process model of a hybrid's correction to the bands, 3 runs: 2 s each on 4 vCPUs (AMD EPYC), summing to 6 s.", "HSE06+SOC single point with band energies, 2 runs (7 atoms, 75 k-points, light settings): 22 s (bands at 28 k-points) and 23 s (bands at 20 k-points) on 16 vCPUs.", "BoltzTraP2, band interpolation and Boltzmann transport (7 atoms, 12 bands, 190 irreducible k-points): 16 s on 4 vCPUs (AMD EPYC).", "BoltzTraP2, band interpolation and search for valleys (7 atoms, 12 bands, 190 irreducible k-points): 6 s on 4 vCPUs (AMD EPYC).", "Together these used 19 vCPU-minutes."]}}